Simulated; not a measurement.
{"formula": "NaLiCa2F6", "space_group": "R3", "property": "refractive index and optical absorption", "method": {"name": "r²SCAN by independent particles, moved to HSE06's gap, without excitons, local fields, phonons or spin–orbit coupling", "program": "dft", "known_error": "In our tests on 54 crystals with direct gaps over 1.2 eV, it missed the refractive index measured below the gap by 3% on average, while Abbe numbers were about a quarter too high, and absorption near the edge was often only half the measured."}, "notes": ["The onsets rest on HSE06's gap, which is too narrow in such halides, and leave out excitons, which lower a real edge and so take back part of that error. In our tests on five, that gap lay from 1.5 eV under the measured edge of absorption to 0.3 above it.", "The remaining notes are on the crystal's structure and ground state.", "The gap of a halide in r²SCAN is typically 25 to 35% too narrow, by our tests."], "structure": {"cell": {"a": 5.587, "c": 14.753}, "sites": [["Na", "3a", 0, 0, 0], ["Li", "3a", 0, 0, 0.4963], ["Ca", "3a", 0, 0, 0.2862], ["Ca", "3a", 0, 0, 0.7891], ["F", "9b", -0.0069, 0.7107, 0.3962], ["F", "9b", 0.0403, 0.3428, 0.5581]], "relaxed_in": "r²SCAN", "starting_structure": "a calculated one from the Alexandria database"}, "values": {"refractive_index_at_long_wavelengths": 1.4, "electronic_permittivity": 1.97, "refractive_index_at_589_nm": 1.41, "refractive_index_at_589_nm_by_polarisation": {"across c": 1.41, "along c": 1.4}, "birefringence_at_long_wavelengths": 0.006, "birefringence_at_589_nm": 0.006, "abbe_number": 100, "onset_of_direct_absorption_at_1_per_μm_eV": 9.22, "onset_above_band_gap_eV": 0.03, "onset_of_direct_absorption_at_10_per_μm_eV": 9.65, "direct_absorption_at_589_nm_per_μm": 0, "efficiency_of_an_ideal_solar_cell_0.5_μm_thick_by_direct_absorption_percent": 0.0}, "ground_state": {"method": "r²SCAN", "program": "dft", "energy_above_hull_meV_per_atom": 82, "magnetic_order": "none"}, "notes_on_the_results": {"notes": ["Every transition is moved up by 1.37 eV, which makes the least direct gap 9.19 eV, as in HSE06. That is also its band gap.", "The transition across r²SCAN's least direct gap, at Γ, is allowed: its Kane energy 2|p|²/m is 2.08 eV, as a mean over polarisations (0.00 across c and 6.2 along c). Another strong transition lies only 0.05 eV higher, and isn't counted.", "The polarisations' onsets lie close together: their spread, from where one reaches 1 per μm to where all do, is 0.05 eV.", "Up to 16 eV, the mean ε₂, smoothed by 0.1 eV, has peaks of 2.5 at 12.2 eV and 2.3 at 13.5 eV."]}, "run_times": {"this_property": ["HSE06 single point with band energies (10 atoms, 50 k-points, bands at 2 k-points): 10 s on 16 vCPUs (AMD EPYC).", "r²SCAN single point with independent-particle optics (10 atoms, 5×5×5 k-mesh, 83 bands, k·p interpolation between the k-points): 58 s on 4 vCPUs (Intel Xeon).", "r²SCAN single point with independent-particle optics (10 atoms, 5×5×5 k-mesh, 1 k-point for the optics, 35 empty bands): 19 s on 4 vCPUs (Intel Xeon).", "Together these used 7.8 vCPU-minutes."]}}